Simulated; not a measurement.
{"property": "capture of carriers at a defect's level", "host": "monoclinic HfO₂", "formula": "HfO2", "space_group": "P2_1/c", "defect": "C on a site of O next to Ca on a site of Hf", "symbol": "C_O–Ca_Hf", "level": "(+2/+1)", "lies_on": "site 2 of O's 2 kinds (3 Hf at a mean 2.08 Å in the crystal)", "method": "Every value is calculated by DFT, and not measured, in our plane-wave PAW DFT code. Each is under its method's name: the screened hybrid HSE06; DD-r²SCAN, which is r²SCAN with a share of 1/ε∞ = 0.22 of unscreened exact exchange; the middle-range hybrid HISS; or plain r²SCAN, whose gap is too narrow. The cell has 144 sites, on r²SCAN's lattice, with one mean-value k-point and smooth cutoffs centred on 510 eV (HSE06 and HISS) and 540 eV (DD-r²SCAN and r²SCAN). Each charge's start came from a search of many sites, shapes and spins in r²SCAN and HSE06, on an earlier build. HSE06 relaxed those starts. To find two states that a downhill path joins, one charge's structure is then given the other charge and relaxed. Each method relaxed both states at those spins, and followed each along the line through the minima, with closed shells kept unpolarised. Lower electronic states were searched for at both minima's structures, and not at the other points. The points take a looser SCF tolerance than the default, which moved a test's energy by under 0.2 meV. Where the carrier leaves its orbital on the defect, the difference of the two curves is extended as a straight line. Levels have Kumagai and Oba's correction (Phys. Rev. B 89, 195205), and count from that method's own band edges. The ions beyond the cell are added, as a second vibration that a point charge displaces, to the relaxation energies, Huang–Rhys factors, light, barriers and cross-sections. Cross-sections follow Alkauskas, Yan and Van de Walle (Phys. Rev. B 90, 075202), on each method's anharmonic curves. All take HSE06's electron–phonon coupling with the bands within 26 meV of the edge, uncorrected for the cell's charge, and a point charge's Sommerfeld factor at HSE06's harmonic mean mass. That analysis is by our own code. There is no spin–orbit coupling, dispersion term, vibrational entropy or narrowing of the gap by vibrations.", "lab_check": {"result": "This kind missed most of the marks that were set before it was compared with measurements. Only its levels passed. The figures are HSE06's, mostly for Si, Ge and GaN, and no gate oxide or silicon nitride was checked.", "levels": "Passed in HSE06 and DD-r²SCAN, and missed in the other two. 55 of 57 were found, and missed by 0.13 eV on average (10% of the gap), and by up to 0.67. DD-r²SCAN's missed by 0.13, HISS's by 0.18 and r²SCAN's by 0.28. Differences within a host missed by 0.14 eV, which is 90% of their mean size, though those over 0.2 eV had the right sign in 93% of pairs. The only three in oxides (Ga₂O₃ and ZnO) were all about 0.4 eV too shallow (34 to 71% of their depth). HSE06's gaps of GaN and AlN are 8% too narrow, and the other hybrids' 5 to 16% too wide. Oxides' gaps may be further off.", "relaxation_energies": "Missed. 20 were too large by 0.17 eV on average (53% of the measured mean), as an offset and not a factor, and the other hybrids' were larger still. In GaN about 0.07 eV of that comes from how the measured ones are defined. Changes within a host were good to 28%, and those over 0.1 eV had the right sign in 96% of pairs. Ten phonon energies were 37% too low, largely as they leave out the ions beyond the cell.", "light": "Missed. All 16 energies were too low, by 0.45 eV on average (17%; DD-r²SCAN's missed by 12% and HISS's by 11%) and by up to 1.3 in ZnO, though changes over 0.2 eV within a host all had the right sign. Ten widths in GaN were within 11% on average, but their order was unreliable.", "cross_sections": "Missed badly. 30 of 44 got a value. The 16 that release under three times their relaxation energy were off by a median factor of 10, and by up to 10⁵. The other 14 were off by a median factor of about 6,000, and by up to 10¹⁰ or more, nearly all too low, as were all 7 at attractive centres.", "barriers": "Missed. The cross-sections' own had a value for only 11, which missed by 0.02 eV on average, or as much as their size. Of the 16 classical barriers on the curves, 8 were under 0.1 eV, and the rest were 0.12 to 2.3 eV. So a high barrier or a small cross-section here doesn't show that the real capture is slow."}, "known_error": "A random sample, of 69 levels of 25 defects, was repeated in HSE06 in a cell about twice as large, at one k-point. In gaps over 2 eV the levels moved by 0.3% of the gap on average, the relaxation energies by 1.5% of their mean and the barriers by 5% of theirs. In narrower gaps those were 1.3%, 7% and 27%, the last mostly in a few cases. Cross-sections typically moved under twofold, but at worst by over 10⁵ (in Ge). By the later, fuller set of those repeats, about one in nine distances between the minima, and one in seven Huang–Rhys factors, moved by 10% or more. Searching 26 crossings in all coordinates changed their barriers by about 20% of their mean, and lowered 5 by over 0.1 eV. In a small cell, VASP's HSE06 repeated 172 sums of the two relaxation energies to 0.3% of their mean in the wider gaps, and to 0.5% in the narrower. In one more it ended in another electronic state, and was 55% higher. A barrier that rests on an extended curve is rough. Searching 61 defects again, with three times the random moves, found a lower state at 7 of their 183 stable charges (4%).", "definitions": "Q is the mass-weighted distance along the straight line from the higher charge's minimum (x = 0) to the lower's (x = 1). A charge's relaxation energy is its energy at the other's structure above its own minimum. Its phonon energy is from the cell's curvature along Q about that minimum, and its Huang–Rhys factor counts the phonons in its relaxation. A barrier on the curves is the least classical energy at which the two states meet, with the carrier at its band's edge. Tunnelling or a crossing off the line can make a real activation energy far lower, and a repulsive centre's field adds to it. Marcus's is (released − λ)²/4λ, for the mean relaxation energy λ, where the two are within twofold. A capture is inverted if it releases more than the final charge's relaxation energy. Light's energies are vertical ones, between the level and that band's edge. They're given where they lie in the gap and both charges keep the carrier on the defect, and don't show that it glows. A width is at half height, for a Gaussian. It takes one vibration along the line for all those in the cell, and so is narrower than they would give wherever soft and stiff ones both take part. A cross-section is for direct capture by many phonons alone, into one final structure, and is the coefficient over √(3kT/m), with the density-of-states mass. It leaves out capture through excited or hydrogen-like states, other vibrations, Auger capture and light, so a real one can be far larger. The carrier is taken to be in its band, though many oxides trap holes by themselves. A host's atom between the sites, with an empty site beside it, has sometimes just swung aside by about 1 Å, with its bonds whole. A small v is a vacancy.", "notes_with_values_in_HSE06_unless_they_name_another_method": ["In this host HSE06 traps a hole with no defect, about 0.11 eV from its band's edge. So a defect binds one only by as much as its level is deeper than that.", "Some of these results are doubtful; see the notes after them."], "band_gap_eV": {"HSE06": 5.72, "DD-r²SCAN": 6.58, "HISS": 6.58, "r²SCAN": 4.59}, "level_above_valence_band_eV": {"HSE06": 3.33, "DD-r²SCAN": 3.69, "HISS": 3.87, "r²SCAN": 2.47}, "distance_between_the_minima_u½Å": {"HSE06": 2.41, "DD-r²SCAN": 2.41, "HISS": 2.42, "r²SCAN": 2.35}, "longest_move_of_an_atom_Å": {"HSE06": 0.13, "DD-r²SCAN": 0.13, "HISS": 0.13, "r²SCAN": 0.13}, "part_of_each_relaxation_energy_from_ions_beyond_the_cell_eV": 0.28, "states": [{"charge": 2, "net_spin_μB": 0, "structure_in_HSE06": "One C lies between the sites, with 2 O at 1.28 to 1.32 Å, 3 Hf at 2.45 to 2.78 Å and 1 Ca at 2.52 Å. One Ca lies on a 7-fold site of Hf, with 6 O at 2.19 to 2.34 Å and 1 C at 2.52 Å. A 3-fold site of O is empty, 1.20 Å from the C and 2.28 Å from the Ca. Those two atoms are 2.52 Å apart. Of the host's other atoms, these have drawn apart: Hf–O from 2.14 to 3.10 Å.", "relaxation_energy_eV": {"HSE06": 1.32, "DD-r²SCAN": 1.39, "HISS": 1.45, "r²SCAN": 1.23}, "phonon_energy_meV": {"HSE06": 40, "DD-r²SCAN": 41, "HISS": 42, "r²SCAN": 39}, "Huang_Rhys_factor": {"HSE06": 29.0, "DD-r²SCAN": 30.0, "HISS": 31.0, "r²SCAN": 28.0}}, {"charge": 1, "net_spin_μB": 1, "structure_in_HSE06": "One C lies between the sites, with 2 O at 1.37 to 1.41 Å, 3 Hf at 2.34 to 2.84 Å and 1 Ca at 2.41 Å. One Ca lies on a 7-fold site of Hf, with 6 O at 2.22 to 2.32 Å and 1 C at 2.41 Å. A 3-fold site of O is empty, 1.08 Å from the C and 2.24 Å from the Ca. Those two atoms are 2.41 Å apart. Of the host's other atoms, these have drawn apart: Hf–O from 2.14 to 3.09 Å.", "relaxation_energy_eV": {"HSE06": 1.2, "DD-r²SCAN": 1.27, "HISS": 1.32, "r²SCAN": 1.12}, "phonon_energy_meV": {"HSE06": 37, "DD-r²SCAN": 38, "HISS": 39, "r²SCAN": 36}, "Huang_Rhys_factor": {"HSE06": 28.0, "DD-r²SCAN": 30.0, "HISS": 30.0, "r²SCAN": 27.0}}], "electron_capture": {"reaction": "C_O–Ca_Hf(+2) + e⁻ → C_O–Ca_Hf(+1)", "centre": "attractive", "energy_released_eV": {"HSE06": 2.39, "DD-r²SCAN": 2.89, "HISS": 2.71, "r²SCAN": 2.11}, "barrier_rests_on_an_extended_curve_in": "r²SCAN", "Marcus's_barrier_eV": {"HSE06": 0.26, "DD-r²SCAN": 0.46, "HISS": 0.31, "r²SCAN": 0.18}, "emitted_light_eV": {"HSE06": 1.2, "DD-r²SCAN": 1.62, "HISS": 1.38, "r²SCAN": 0.99}, "its_width_at_0_K_eV": {"HSE06": 0.54, "DD-r²SCAN": 0.56, "HISS": 0.57, "r²SCAN": 0.53}, "absorbed_light_that_frees_the_carrier_eV": {"HSE06": 3.71, "DD-r²SCAN": 4.28, "HISS": 4.16, "r²SCAN": 3.34}, "doubts_on_the_cross_section": "An attractive centre often captures much faster through its hydrogen-like states.", "direct_multiphonon_cross_section_at_300_K_cm²": {"HSE06": 1.2e-17, "DD-r²SCAN": 4.1e-20, "HISS": 2.2e-18, "r²SCAN": 1.1e-16}, "its_range_among_the_hybrids_in_decades": 2.5, "in_HSE06": {"coupling_eV_per_u½Å": 0.013, "coupling_taken_at": "C_O–Ca_Hf(+1)", "Sommerfeld_factor_at_300_K": 21.0, "coefficient_at_300_K_cm³_per_s": 1.1e-10, "cross_section_cm²": {"150 K": 6.7e-18, "450 K": 2.9e-17}, "its_activation_energy_near_300_K_eV": 0.05}}, "hole_capture": {"reaction": "C_O–Ca_Hf(+1) + h⁺ → C_O–Ca_Hf(+2)", "centre": "repulsive", "energy_released_eV": {"HSE06": 3.33, "DD-r²SCAN": 3.69, "HISS": 3.87, "r²SCAN": 2.47}, "Marcus's_barrier_eV": {"HSE06": 0.85, "DD-r²SCAN": 1.05, "HISS": 1.11, "r²SCAN": 0.36}, "emitted_light_eV": {"HSE06": 2.01, "DD-r²SCAN": 2.3, "HISS": 2.42, "r²SCAN": 1.24}, "its_width_at_0_K_eV": {"HSE06": 0.59, "DD-r²SCAN": 0.61, "HISS": 0.63, "r²SCAN": 0.57}, "absorbed_light_that_frees_the_carrier_eV": {"HSE06": 4.52, "DD-r²SCAN": 4.96, "HISS": 5.19, "r²SCAN": 3.6}, "no_cross_section": "No usable electron–phonon coupling was obtained."}, "agreement_between_methods": {"the_level_lies": {"in the gap's upper half": "HSE06, DD-r²SCAN, HISS and r²SCAN"}, "the_lower_barrier_on_the_curves_is": {"the electron's": "HSE06, DD-r²SCAN and HISS", "neither, within 0.05 eV or both too high": "r²SCAN"}, "the_electron's_capture_is": {"inverted": "HSE06, DD-r²SCAN, HISS and r²SCAN"}, "the_hole's_capture_is": {"inverted": "HSE06, DD-r²SCAN, HISS and r²SCAN"}, "range_of_λ_among_the_hybrids_as_percent_of_its_mean": 10}, "atoms_in_HSE06": {"orbital_that_takes_the_carrier": "By Löwdin's projections at x = 0.5 and one k-point, which can make like atoms differ, it has 46% on C1 (mostly p), 12% on O1 (mostly p), 8% on Hf1 (mostly d), 8% on O2 (mostly p) and 6% on Hf2 (mostly d), and 1% on the half of the atoms that is furthest from the defect.", "bonds_and_near_distances_that_change_most_Å_from_+2_to_+1": ["Hf3–O1 2.729 → 2.589", "Hf2–C1 2.748 → 2.631", "Hf1–C1 2.449 → 2.339", "C1–Ca1 2.521 → 2.412", "O1–C1 1.279 → 1.375", "O2–C1 1.321 → 1.408"], "columns": "atom | place at x = 0, in Å from the defect's middle | move to x = 1, in Å | moments at x = 0 and 1, in μB | Bader charges likewise", "nearest_atoms": ["C1 | 0.92 -0.06 -0.55 | -0.06 0.09 0.08 | 0.00 0.45 | 1.13 0.51", "Ca1 | -1.17 -0.77 0.67 | 0.04 0.01 -0.04 | 0.00 0.06 | 1.57 1.55", "O1 | 1.08 -1.13 0.14 | 0.01 -0.01 0.09 | 0.00 0.11 | -1.34 -1.31", "O2 | 0.67 -0.20 -1.83 | 0.03 0.03 -0.02 | 0.00 0.09 | -1.33 -1.30", "Hf1 | 2.08 1.97 0.18 | -0.02 -0.03 -0.03 | 0.00 0.09 | 2.70 2.67", "O3 | -2.15 -2.33 1.85 | 0.00 0.00 -0.01 | 0.00 0.00 | -1.39 -1.39", "O4 | -2.65 0.53 1.69 | 0.00 0.00 -0.01 | 0.00 0.00 | -1.40 -1.41", "O5 | -1.65 -2.24 -0.94 | -0.01 -0.01 -0.01 | 0.00 0.00 | -1.40 -1.40", "O6 | -0.08 0.09 2.44 | -0.02 -0.01 0.04 | 0.00 0.00 | -1.37 -1.36", "Hf2 | -0.61 1.65 -2.05 | 0.01 -0.08 0.04 | 0.00 0.05 | 2.73 2.73", "O7 | 3.12 0.34 -1.05 | 0.09 0.00 -0.02 | 0.00 0.03 | -1.38 -1.38", "O8 | -2.02 0.47 -1.07 | -0.07 -0.02 -0.03 | 0.00 0.01 | -1.41 -1.41", "O9 | 1.20 2.49 -1.69 | 0.00 0.02 -0.01 | 0.00 0.00 | -1.37 -1.37", "O10 | 0.75 3.31 0.88 | 0.01 0.01 0.00 | 0.00 0.01 | -1.36 -1.37", "Hf3 | 1.56 -0.98 2.82 | -0.01 0.00 -0.05 | 0.00 0.01 | 2.75 2.75"]}, "curves_in_HSE06": {"columns": "x | Q in u½Å | the cell's energy in eV above its own minimum, of C_O–Ca_Hf(+2) | of C_O–Ca_Hf(+1). Brackets mark a point that the curve leaves out, as one charge's electrons are changing their state there or before it, and a dash one that wasn't obtained.", "points": ["-1.50 | -3.61 | 2.603 | –", "-1.11 | -2.67 | 1.405 | (3.556)", "-0.73 | -1.76 | 0.606 | 2.601", "-0.36 | -0.87 | 0.145 | 1.658", "0.00 | 0.00 | 0.000 | 0.911", "0.25 | 0.60 | 0.067 | 0.517", "0.50 | 1.20 | 0.265 | 0.230", "0.75 | 1.80 | 0.589 | 0.058", "1.00 | 2.41 | 1.032 | 0.000", "1.39 | 3.34 | 1.945 | 0.140", "1.81 | 4.35 | 3.198 | 0.597", "2.24 | 5.39 | 4.731 | 1.395", "2.70 | 6.49 | (6.476) | 2.593"]}, "host_crystal": {"primitive_cell_Å": ["5.1136 0.0000 -0.0068", "0.0000 5.1816 0.0000", "-0.8647 0.0000 5.2237"], "supercell_matrix": [[-1, 2, -1], [1, 2, 1], [2, -1, -1]], "nearest_image_Å": 12.4, "means_over_directions_in_r²SCAN": {"optical_permittivity": 4.55, "static_permittivity": 17.6, "mean_longitudinal_optical_phonon_meV": 83}, "masses_of_one_band_and_valley_in_HSE06": {"electron": {"density_of_states": 1.6, "harmonic_mean": 1.3}, "hole": {"density_of_states": 3.1, "harmonic_mean": 2.7}}}, "notes_on_the_results": {"notes_with_values_in_HSE06_unless_they_name_another_method": ["In C_O–Ca_Hf(+2), C has left its site.", "This C_O–Ca_Hf(+1) lies 0.30 eV above the lowest that was found at that charge, and so is metastable. The level between the two charges' lowest states is at 3.03 eV from the valence band's edge.", "In C_O–Ca_Hf(+1), C has left its site."]}, "run_times": ["HSE06 relaxation and search for lower electronic states in our DFT code, 4 runs (144 atoms): 33 to 38 s each on one H100.", "HSE06 in our DFT code: both charges' relaxations, the points of both curves, and the searches for lower electronic states (144 atoms): 226 s on one H100.", "HSE06 relaxation of the perfect supercell, and band edges in the primitive cell, in our DFT code (144 atoms): 19 s on one H200.", "HSE06 electron–phonon couplings with the band edges in our DFT code (144 atoms): 154 s on one H100.", "DD-r²SCAN in our DFT code: both charges' relaxations, the points of both curves, and the searches for lower electronic states (144 atoms): 324 s on one H100.", "DD-r²SCAN relaxation of the perfect supercell, and band edges in the primitive cell, in our DFT code (144 atoms): 17 s on one H200.", "HISS in our DFT code: both charges' relaxations, the points of both curves, and the searches for lower electronic states (144 atoms): 406 s on one H100.", "HISS relaxation of the perfect supercell, and band edges in the primitive cell, in our DFT code (144 atoms): 49 s on one H200.", "r²SCAN in our DFT code: both charges' relaxations, the points of both curves, and the searches for lower electronic states (144 atoms): 1,495 s on 32 vCPUs (AMD EPYC 9755).", "r²SCAN relaxation of the perfect supercell, and band edges in the primitive cell, in our DFT code (144 atoms): 20 s on 32 vCPUs (AMD EPYC)."]}